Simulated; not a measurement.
{"property": "how strain changes a hop's barrier", "host": "zinc-blende BN", "formula": "BN", "defect": "O on a site of N paired with a vacancy of N", "symbol": "O_N–v_N", "method": "Plane-wave PAW DFT, in a supercell of 256 sites with one k-point away from Γ, Gaussian smearing of 0.01 eV and no symmetry, at 0 K and without vibrations, dispersion or spin–orbit coupling. The starts are the lowest form and the highest saddle of the lowest path for long-range travel that a search with elastic bands had found in r²SCAN, without strain and with an older build. That path keeps the vacancy within 3.7 Å of the guest. r²SCAN relaxed the atoms to 0.005 eV/Å without strain, and to 0.01 at each strain of the series. The saddle, to twice those forces, came from a minimum-mode search that tested its curvature and order once but not its ends, and was mostly followed by relaxations across that mode and our own Newton steps along it. HSE06 and PBEsol each moved the atoms again, without strain. Each method has its own lattice and elastic constants, and its cutoff's middle is 570 eV in r²SCAN, 510 eV in HSE06 and 510 eV in PBEsol. Each relaxed cell was searched for lower electronic states. A strained one starts from the unstrained structure and magnetic order, so another form may come lower under strain. Dipoles come from the stress less the perfect supercell's, averaged over the defect's own symmetry. Charged formation energies have Kumagai and Oba's correction, with r²SCAN's static permittivity and its slope in the strain. Their dipoles take the band edge's own slope, in place of the program's estimated offset. A barrier is a plain difference of energies.", "known_error": "This kind missed its check against measurements. The main methods missed five measured migration volumes, all small, by 93% of their mean size on average. Only one was in a host with a gap, germanium, where r²SCAN has the right sign but over twice the size. No saddle's anisotropy was checked. A migration volume can depend on the supercell's size, mostly in oxides and Ge. In r²SCAN a larger supercell changed 13 of 77 migration volumes by over 10% and 0.5 Å³, with a median of 19% among those. Ten of them were among the 32 in oxides, and two among the five in Ge.", "definitions": "Strain and stress are positive in tension. The conventional cell's a lies along x and its b in the plane of x and y, and tensors are listed as xx, yy, zz, yz, xz and xy. The elastic dipole is minus the formation energy's slope in the strain, with the atoms' chemical potentials fixed. The relaxation volume is that energy's slope in the pressure, where 1 Å³ is 6.24 meV/GPa. It's the crystal's change of volume at a fixed number of sites. An atom's listed neighbours are only its nearest, and may leave out bonds that are over about a tenth longer. So these volumes and the series leave out the new site that a vacancy's atom may take elsewhere, which its formation volume and enthalpy would include. A charged defect's values depend on where its electrons go, and have the Fermi level tied to the valence band's top unless they name the conduction band. Where a strain splits either edge, dipoles and slopes take its mean. The barrier is the saddle's energy over the lowest form's, which needn't lie beside it, and leaves out the defect's formation. The migration dipole is the saddle's less the mean over the lowest form's orientations, and a positive migration volume means that pressure raises the barrier. Under biaxial strain the crystal is a film on the named plane with a free face, and under uniaxial stress a bar along the named direction with free sides, both by linear elasticity. Slopes are for the printed orientation under each equivalent plane or direction. The series takes at each sign the one that lowers the energy most, as if the defect could turn, and does so for the form and the saddle separately, so it gives the easiest copy of this hop, which needn't be enough for long-range travel. The barrier's slopes hold only while a strain splits the lowest form's orientations by less than kT.", "notes": ["The guest and the vacancy have formal charges of one sign, so the pair may not stay together.", "Another saddle on the path lay within 0.15 eV of this one, and could become the highest under strain.", "At the charge +2: In the search this pair lay above its separated parts at every Fermi level, so it isn't bound, and would last only while they can't move.", "This charge needn't be the stable one at a given Fermi level.", "The series changes the barrier by more than the margin at which the search met another form and another path's top. No such rival was strained, so at the larger strains this needn't be the barrier to travel."], "host_crystal": {"space_group": "F-43m", "a_b_c_Å": {"r²SCAN": [3.61, 3.61, 3.61], "HSE06": [3.596, 3.596, 3.596], "PBEsol": [3.606, 3.606, 3.606]}, "volume_per_atom_Å3": {"r²SCAN": 5.88, "HSE06": 5.81, "PBEsol": 5.86}, "bulk_modulus_GPa": {"r²SCAN": 390, "HSE06": 404, "PBEsol": 386}, "elastic_constants_in_r²SCAN_GPa": {"C11": 823, "C12": 174, "C44": 467}, "band_gap_eV": {"r²SCAN": 5.0, "HSE06": 5.8, "PBEsol": 4.29}, "gap_under_pressure_meV_per_GPa": {"r²SCAN": 3.3, "HSE06": 3.3, "PBEsol": 2.7}}, "lowest_form": {"charge": 2, "net_spin_μB": 0, "structure_in_r²SCAN": {"point_group_within_0.04_Å": "mm2", "in_words": "One O has 4 B at 1.63 to 1.66 Å, and lies on a site of N, which in the perfect crystal has 4 neighbours at a mean 1.56 Å. A site of N, which in the perfect crystal has 4 neighbours at a mean 1.56 Å, is empty, with 4 B at 1.63 to 1.68 Å from its middle.", "nearest_atoms_Å": ["O 0.00 0.00 -1.80", "B -0.94 -0.94 -0.86", "B 0.94 0.94 -0.86", "B 0.94 -0.94 0.86", "B -0.94 0.94 0.86", "B 0.95 -0.95 -2.77", "B -0.95 0.95 -2.77", "B -0.97 -0.97 2.77", "B 0.97 0.97 2.77"]}, "Bader_charges_and_volumes_in_r²SCAN": "O -1.57 e and 9.3 Å³; the perfect host's B +2.26 e and 1.5 Å³; the perfect host's N -2.26 e and 10.3 Å³", "elastic_dipole_eV": {"r²SCAN": [0.0, 0.0, -0.1, 0.0, 0.0, 0.7], "HSE06": [-0.5, -0.5, -0.6, 0.0, 0.0, 0.8], "PBEsol": [0.0, 0.0, -0.2, 0.0, 0.0, 0.7]}, "relaxation_volume_Å3": {"r²SCAN": 0.0, "HSE06": -0.2, "PBEsol": 0.0}, "relaxation_volume_with_the_Fermi_level_at_the_conduction_band_Å3": {"r²SCAN": 1.1, "HSE06": 0.9, "PBEsol": 0.9}}, "saddle": {"charge": 2, "net_spin_μB": 0, "structure_in_r²SCAN": {"point_group_within_0.04_Å": "1", "in_words": "One O has 3 B at 1.52 to 1.58 Å, and lies 0.21 Å from a site of N, which in the perfect crystal has 4 neighbours at a mean 1.56 Å. One B has 1 N at 1.36 Å, 1 N at 1.53 Å and 1 B at 1.82 Å, and lies 0.70 Å from a site of B, which in the perfect crystal has 4 neighbours at a mean 1.56 Å. One N lies between the sites, with 1 B at 1.36 Å and 2 B at 1.63 to 1.70 Å. A site of N, which in the perfect crystal has 4 neighbours at a mean 1.56 Å, is empty, with 1 B at 1.65 Å, 2 B at 1.85 to 1.88 Å and 1 B at 2.12 Å from its middle. A site of N, which in the perfect crystal has 4 neighbours at a mean 1.56 Å, is empty, with 1 B at 1.08 Å and 3 B at 1.56 to 1.78 Å from its middle. The host's other largest moves are B by 0.32 Å.", "nearest_atoms_Å": ["B 0.34 -0.74 0.01", "N -0.74 0.09 0.08", "O 1.44 0.88 -0.71", "B 2.25 1.70 0.29", "N 1.29 -1.08 1.15", "B 2.27 -0.12 -1.55", "B 0.51 -1.88 -1.39", "B 0.40 1.73 -1.54", "B -1.49 0.07 -1.38", "B -1.48 1.61 0.16", "B -1.55 -2.01 0.46", "B -1.61 -0.30 2.24", "B 0.58 1.87 2.28"]}, "Bader_charges_and_volumes_in_r²SCAN": "O -1.59 e and 9.3 Å³; B +1.50 e and 3.6 Å³; N -2.10 e and 11.7 Å³", "elastic_dipole_eV": {"r²SCAN": [30.0, 9.9, 0.0, -14.3, -8.7, -1.2], "HSE06": [30.5, 8.3, -0.5, -13.6, -8.8, -1.6], "PBEsol": [30.4, 3.1, -2.4, -9.9, -7.8, -4.0]}, "relaxation_volume_Å3": {"r²SCAN": 5.5, "HSE06": 5.1, "PBEsol": 4.3}, "relaxation_volume_with_the_Fermi_level_at_the_conduction_band_Å3": {"r²SCAN": 6.5, "HSE06": 6.1, "PBEsol": 5.2}}, "hop": {"largest_moves_between_its_ends": "N by (0.0, 1.8, 1.8) Å", "barrier_eV": {"r²SCAN": 6.91, "HSE06": 7.02, "PBEsol": 6.78}, "migration_dipole_eV": {"r²SCAN": [30.1, 10.0, 0.1, -14.3, -8.7, -1.2], "HSE06": [31.0, 8.8, 0.1, -13.6, -8.8, -1.6], "PBEsol": [30.5, 3.2, -2.3, -9.9, -7.8, -4.0]}, "migration_volume_Å3": {"r²SCAN": 5.5, "HSE06": 5.3, "PBEsol": 4.3}, "slopes_of_the_barrier": {"meV_per_%_of_biaxial_strain": {"(0 0 1)": {"r²SCAN": -400, "HSE06": -399, "PBEsol": -348}, "(0 1 0)": {"r²SCAN": -260, "HSE06": -272, "PBEsol": -267}, "(1 0 0)": {"r²SCAN": 26, "HSE06": 48, "PBEsol": 131}}, "meV_per_%_of_strain_under_uniaxial_stress": {"[1 1 0]": {"r²SCAN": -190, "HSE06": -186, "PBEsol": -137}, "[1 -1 0]": {"r²SCAN": -213, "HSE06": -217, "PBEsol": -215}, "[1 0 -1]": {"r²SCAN": -218, "HSE06": -224, "PBEsol": -212}, "[0 1 1]": {"r²SCAN": 155, "HSE06": 159, "PBEsol": 165}, "[0 1 -1]": {"r²SCAN": -129, "HSE06": -111, "PBEsol": -32}, "[1 0 1]": {"r²SCAN": -44, "HSE06": -50, "PBEsol": -58}}}, "classical_rates_with_an_assumed_prefactor_of_1e13_per_s": {"at_400_°C": {"log10_of_hops_per_s": {"r²SCAN": -38.8, "HSE06": -39.6, "PBEsol": -37.8}, "factor_at_1_GPa_of_pressure": {"r²SCAN": 0.55, "HSE06": 0.57, "PBEsol": 0.63}, "range_of_the_methods_in_decades": 1.8}}}, "agreement_of_the_methods": "Each of the defect's volumes and slopes has 3 methods. Of the 13 that aren't close to zero, they agree on every sign, and their range is a median 21% of the largest size.", "series_in_r²SCAN": {"hydrostatic_pressure": {"volume_change_%": [-1.5, 0.0, 1.5], "pressure_GPa": [6.04, 0.0, -5.69], "lowest_form": {"mean_distance_from_O_to_its_4_nearest_B_Å": [1.635, 1.645, 1.655], "mean_distance_from_an_empty_site_of_N_to_its_neighbours_Å": [1.64, 1.656, 1.672]}, "saddle": {"mean_distance_from_O_to_its_3_nearest_B_Å": [1.549, 1.548, 1.554], "mean_distance_from_an_empty_site_of_N_to_its_neighbours_less_any_that_has_left_its_site_Å": [1.687, 1.698, 1.705]}, "barrier_eV": [7.113, 6.913, 6.716]}, "biaxial_strain_on_(0 0 1)_unless_another_is_named": {"strain_%": [-2.0, -1.0, 0.0, 1.0, 2.0], "stress_GPa": [-19.91, -9.59, 0.0, 8.9, 17.17], "volume_change_per_unit_strain": 1.58, "lowest_form": {"plane": ["(0 1 0)", "(0 1 0)", null, "(0 0 1)", "(0 0 1)"], "mean_distance_from_O_to_its_4_nearest_B_Å": [1.624, 1.634, 1.645, 1.656, 1.667], "mean_distance_from_an_empty_site_of_N_to_its_neighbours_Å": [1.622, 1.639, 1.656, 1.673, 1.691]}, "saddle": {"plane": ["(1 0 0)", "(1 0 0)", null, "(0 0 1)", "(0 0 1)"], "mean_distance_from_O_to_its_3_nearest_B_Å": [1.591, 1.587, 1.548, 1.554, 1.561], "mean_distance_from_an_empty_site_of_N_to_its_neighbours_less_any_that_has_left_its_site_Å": [1.671, 1.685, 1.698, 1.714, 1.725]}, "barrier_eV": [6.608, 6.813, 6.913, 6.513, 6.099]}, "uniaxial_stress_along_[1 1 0]_unless_another_is_named": {"strain_%": [-1.0, 0.0, 1.0], "stress_GPa": [-9.6, 0.0, 8.99], "volume_change_per_unit_strain": 0.79, "lowest_form": {"direction": ["[1 -1 0]", null, "[1 1 0]"], "mean_distance_from_O_to_its_4_nearest_B_Å": [1.64, 1.645, 1.651], "mean_distance_from_an_empty_site_of_N_to_its_neighbours_Å": [1.647, 1.656, 1.665]}, "saddle": {"direction": ["[0 1 1]", null, "[1 0 -1]"], "mean_distance_from_O_to_its_3_nearest_B_Å": [1.55, 1.548, 1.56], "mean_distance_from_an_empty_site_of_N_to_its_neighbours_less_any_that_has_left_its_site_Å": [1.695, 1.698, 1.701]}, "barrier_eV": [6.765, 6.913, 6.711]}}, "run_times": ["r²SCAN relaxation and search for lower states of the perfect supercell, in the DFT code (256 atoms): 100 s on 8 vCPUs (AMD EPYC).", "r²SCAN relaxation and search for lower states, in the DFT code (255 atoms): 153 s on 8 vCPUs (AMD EPYC 9755).", "r²SCAN relaxations and searches for lower states under strain of the perfect supercell, in the DFT code, 8 runs (256 atoms): 153 to 431 s each on 8 vCPUs (AMD EPYC).", "r²SCAN relaxations and searches for lower states under strain, in the DFT code (255 atoms): 974 s on 8 vCPUs (AMD EPYC 9755).", "r²SCAN saddle search and search for lower states, in the DFT code (255 atoms): 706 s on 8 vCPUs (AMD EPYC 9755).", "r²SCAN saddle searches and searches for lower states under strain, in the DFT code (255 atoms): 5,426 s on 8 vCPUs (AMD EPYC 9755).", "HSE06 relaxation and search for lower states of the perfect supercell, in the DFT code (256 atoms): 29 s on one H200.", "HSE06 relaxation and search for lower states, in the DFT code (255 atoms): 33 s on one H100.", "HSE06 saddle search and search for lower states, in the DFT code (255 atoms): 34 s on one H100.", "PBEsol relaxation and search for lower states of the perfect supercell, in the DFT code (256 atoms): 63 s on 8 vCPUs (AMD EPYC).", "PBEsol relaxation and search for lower states, in the DFT code (255 atoms): 88 s on 8 vCPUs (AMD EPYC 9755).", "PBEsol saddle search and search for lower states, in the DFT code (255 atoms): 490 s on 8 vCPUs (AMD EPYC 9755)."]}